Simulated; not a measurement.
{"formula": "AgMgGaF6", "space_group": "P-31c", "property": "point defect", "of": {"defect": "Si on Ga's site"}, "method": {"name": "HSE06 supercell at one k-point, with the atoms held where r²SCAN left them after a search in PBEsol, and corrected for its size", "program": "VASP 6.6.1, with our DFT code for the band gap and the permittivities, and pydefect 0.10.1 for the correction"}, "notes": ["Charges from +1 to −1 were calculated, in a supercell of 72 atoms whose images lie 10.3 Å apart. There, at one mean-value k-point, away from Γ, VASP relaxed ten defect structures with PBEsol, and then, with r²SCAN, the best at each charge that the defect held. A relaxation stops, often at its first step in the second functional, once it is predicted to gain under 4 meV more in the first or 8 meV in the second, and that gain is counted. One that runs out of steps may have up to 50 meV left. The size correction (after Kumagai and Oba) uses a static permittivity of 5.6.", "Only the nearest neighbours are listed, so longer bonds may be left out.", "The remaining notes are on the crystal's structure and ground state.", "r²SCAN puts Cu's and Ag's filled d levels too high, so such a compound's gap is typically 1 to 2 eV too narrow, and can close."], "caution": "Some of these results are doubtful; see the notes after them.", "structure": {"cell": {"a": 5.202, "c": 10.284}, "sites": [["Ag", "2b", 0, 0, 0], ["Mg", "2c", "1/3", "2/3", 0.25], ["Ga", "2d", "2/3", "1/3", 0.25], ["F", "12i", 0.0132, 0.3806, 0.6482]], "relaxed_in": "r²SCAN", "starting_structure": "a calculated one from the Alexandria database"}, "values": {"host_band_gap_eV": 4.56, "stable_charges": [1, 0], "transition_levels": [{"charges": "+1/0", "above_valence_band_eV": 4.32, "below_conduction_band_eV": 0.24, "kind": "shallow donor"}]}, "ground_state": {"method": "r²SCAN", "program": "our DFT code", "energy_above_hull_meV_per_atom": 28, "magnetic_order": "none"}, "notes_on_the_results": {"notes": ["VASP then ran HSE06 on three of the defect's structures and on the perfect cell, with the atoms held. Those are the states that were stable in r²SCAN or might become so, and the hybrid hasn't tested any other charge. The valence-band top is the perfect cell's highest level, moved by r²SCAN's step from its k-point to the true top, and the gap of 4.6 eV is HSE06's by our DFT code.", "As the Fermi level rises through the gap, the defect's charge goes from +1 to 0. (+1/0) is shallow: no deeper state of its electron was found, and a hydrogen-like model with a calculated band mass of 0.54 free-electron masses binds it by roughly 0.24 eV. No negative state was found to be stable in the gap (though the crossing (+1/−1) lies only 0.12 eV inside the conduction band).", "Counting from the valence-band top, the study from r²SCAN's energies, in the same gap, has (+1/0) shallow, about 0.24 eV from the conduction-band bottom by a hydrogen-like model.", "At a charge of +1, it has 6 F at 1.71 Å, where Ga had 6 F at 1.90 Å.", "In HSE06 some of the charge is in a band at a charge of 0, so that state is left out.", "At a charge of −1 the extra electrons spread widely from each of the search's usual starting structures that settled in PBEsol, whose conduction band lies too low. So three distorted starting structures were relaxed again at a k-point where that band lies 0.96 eV higher. The lowest structure that kept those electrons localised was relaxed in r²SCAN at the usual k-point, and kept them there too.", "These further numbers aren't settled. A state at a charge of 0 isn't counted, since some of the charge is in a band. If it is counted, then by HSE06's own states, at +1, 0 and −1, (+1/0) lies 0.14 eV below the conduction-band bottom. The energy of so spread an electron depends on the cell. At its one k-point, the perfect crystal's lowest empty level lies 0.35 eV above the conduction-band bottom, and the electron gains up to 0.14 eV by exchange with itself.", "A shallow level's depth isn't the hybrid's own, since the model takes its mass and permittivity from the study in r²SCAN. HSE06 often makes so wide a gap too narrow, by a few tenths of an eV or, in the widest, by over 2 eV, so levels may lie further from one edge or both than is given, and one just inside the true gap may be missed."], "on_the_method": {"known_error": "Twenty donors' levels were 0.13 eV from measured ones on average, but the eight deeper than 0.1 eV were 0.3 off and the worst 1.2."}}, "run_times": {"this_property": ["Our DFT code, r²SCAN single point, 2 runs (18 atoms): 8 s (48 k-points) and 14 s (196 k-points) on 4 vCPUs (AMD EPYC).", "Our DFT code, HSE06 single point with band energies (18 atoms, 48 k-points, bands at 2 k-points): 78 s on 16 vCPUs (Intel Xeon).", "Our DFT code, r²SCAN single point with band energies (18 atoms, 108 k-points, bands at 4 k-points): 12 s on 4 vCPUs (AMD EPYC).", "Our DFT code, r²SCAN DFPT Γ-point phonons, permittivity and Born charges with their ground state (18 atoms, 75 k-points, further k-points of its own for the field's response): 42 s on 16 vCPUs (AMD EPYC).", "pydefect, finite-size charge corrections, 12 runs: 2 to 3 s each on 4 vCPUs, summing to 27 s.", "Its runs, timed or not, include those on the perfect crystal, and the semilocal search for the defect's structures."]}}